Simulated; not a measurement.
{"formula": "CuSbS2", "space_group": "Pnma", "property": "the gap and the moments in a hybrid functional", "method": {"name": "a hybrid functional, starting from the crystal as relaxed in r²SCAN+rVV10", "program": "dft", "settings": {"hybrid": "r2SCAN0"}, "run_in": "r²SCAN0", "as_run": ["The DFT code calculated the crystal as relaxed in r²SCAN+rVV10, with no atom moved, in r²SCAN0, which has 25% exact exchange at every range, with the rest of exchange and correlation from r²SCAN."], "in_general": "Bands and any moments are made self-consistent in the hybrid from the ground state's magnetic order, with atoms held and without spin–orbit coupling. The less a crystal screens, the more exact exchange it needs. In our tests against 125 nonmagnetic solids' measured gaps, HSE06 was mostly nearer where PBE0 gave under 5 eV, which averaged 0.5 too wide. PBE0 was nearer above. Beyond 6.5 eV both fell short. The DFT code gives the levels and the moments, and our own scripts find the band edges among them."}, "notes": ["The DFT code calculated the crystal as relaxed in r²SCAN+rVV10, with no atom moved, in r²SCAN0, which has 25% exact exchange at every range, with the rest of exchange and correlation from r²SCAN."], "values": {"band_gap_by_r²SCAN0_in_eV": 2.45}, "structure": {"cell": {"a": 6.045, "b": 3.772, "c": 14.409}, "sites": [["Cu", "4c", 0.2458, 0.25, 0.1736], ["Sb", "4c", 0.2738, 0.25, 0.9364], ["S", "4c", 0.1216, 0.25, 0.3224], ["S", "4c", 0.378, 0.25, 0.5986]], "relaxed_in": "r²SCAN+rVV10", "starting_structure": "a measured one from the Crystallography Open Database"}, "notes_on_the_results": {"notes": ["Band gap (r²SCAN0): 2.45 eV, indirect, from the zone-boundary point k = (0, 0, 0.5) to a point near k = (0.49, 0.47, 0.47). The least direct gap is 2.49 eV, at a point near k = (0.13, 0, 0). r²SCAN+rVV10's own gap is 0.98 eV, from Γ to a point near k = (0.49, 0.47, 0.47), and its least direct gap is 1.04 eV. Here k is in the reciprocal axes of the conventional cell."]}, "run_times": {"this_calculation": ["r²SCAN0 single point with band energies (16 atoms, 64 k-points, bands at 4 k-points): 4.8 min on 16 vCPUs (Intel Xeon)."]}}